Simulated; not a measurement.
{"formula": "(C6H8N4)I2", "space_group": "C2/m", "property": "spin–orbit splittings at the band edges", "method": {"name": "r²SCAN with spin–orbit coupling", "program": "dft", "known_error": "In our tests on 11 semiconductors with no atom heavier than tellurium, r²SCAN's split-off energies were typically 5% under the measured ones (in Carrier and Wei, arXiv:cond-mat/0403409), while its gaps are usually too narrow, and its spin splittings have had only one test against measurement (Sakano et al., arXiv:1205.3005)."}, "notes": ["The bands, and so the gap, were made self-consistent with spin–orbit coupling, with no atom moved.", "The crystal has an inversion, which with time reversal keeps every level twofold, so no band's spins are split.", "Coordinates of k are in the reciprocal axes of the conventional cell.", "The remaining notes are on the crystal's structure and ground state.", "In a crystal of molecules, the gap in r²SCAN+rVV10 was typically 35 to 45% narrower than by G₀W₀ in our tests.", "With spin–orbit coupling a gap in r²SCAN+rVV10 is usually too narrow, so it needn't be nearer the real one than the gap without."], "caution": "Some of these results are doubtful; see the notes after them.", "structure": {"cell": {"a": 13.469, "b": 7.499, "c": 5.145, "beta": 107.75}, "sites": [["C", "4i", 0.0367, 0, 0.1359], ["C", "8j", 0.0796, 0.1484, 0.2951], ["H", "8j", 0.0679, 0.2896, 0.257], ["H", "8j", 0.1863, 0.1592, 0.6987], ["N", "8j", 0.1442, 0.0891, 0.5299], ["I", "4i", 0.3422, 0, 0.1441]], "relaxed_in": "r²SCAN+rVV10", "starting_structure": "a measured one from the Crystallography Open Database"}, "values": {"r²SCAN_gap_without_the_coupling_eV": 3.05, "r²SCAN_gap_with_the_coupling_eV": 2.78, "valence_top_at": "Γ", "conduction_bottom_at": "near k = (0, 0.61, 0)", "valence_spin_splitting_meV": 0, "valence_spin_splitting_coefficient_α_eV_Å": 0, "conduction_spin_splitting_meV": 0, "conduction_spin_splitting_coefficient_α_eV_Å": 0}, "ground_state": {"method": "r²SCAN+rVV10", "program": "dft", "energy_above_hull_meV_per_atom": 240, "magnetic_order": "none"}, "notes_on_the_results": {"notes": ["Without the coupling, the valence edge at Γ has three levels within 200 meV. With it, the second pair of levels there lies 121 meV lower than the first, and the third 350 meV lower. The closest fit to one threefold level has a split-off energy of 248 meV. That doesn't count as a value, since without the coupling another level lies only 24 meV beyond them, and may be among those pairs.", "Without the coupling, the conduction edge isn't a threefold level that lies clear of the other bands, so it gets no split-off energy."]}, "run_times": {"this_property": ["r²SCAN single point (20 atoms, 36 k-points): 8 s on 4 vCPUs (AMD EPYC).", "r²SCAN single point (20 atoms, 147 k-points): 9 s on 16 vCPUs (AMD EPYC).", "r²SCAN single point with band energies (20 atoms, 36 k-points, bands at 94 k-points): 8 s on 16 vCPUs (AMD EPYC).", "r²SCAN single point with band energies (20 atoms, 36 k-points, bands at 30 k-points): 11 s on 4 vCPUs (AMD EPYC).", "r²SCAN+SOC single point with band energies (20 atoms, 36 k-points, with a search for the band edges over many further k-points): 11 s on 16 vCPUs (AMD EPYC).", "Together these used 8.7 vCPU-minutes."]}}